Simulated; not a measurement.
{"formula": "Cs2LiCeBr6", "space_group": "Fm-3m", "property": "refractive index and optical absorption", "method": {"name": "r²SCAN+U by independent particles, moved to HSE06's gap, without excitons, local fields, phonons or spin–orbit coupling", "program": "dft", "known_error": "We have no test on magnets, and in our tests on 54 other crystals with direct gaps over 1.2 eV, it missed the refractive index measured below the gap by 3% on average."}, "notes": ["Spin–orbit coupling, which is left out, splits a partly filled f shell, and may change the gap and this spectrum markedly.", "The onsets share the error of HSE06's gap. We have no test on such magnets, and in our tests on 44 magnetic insulators of 3d metals HSE06 missed the measured gap by 0.7 eV on average.", "The remaining notes are on the crystal's structure and ground state.", "In our tests on UO₂, CeO₂ and CeF₃, the gap in r²SCAN+U was about 1 to 3 eV too narrow (against the measured gaps in Chen and Kaltsoyannis, J. Phys. Chem. C 126, 11426, 2022; Lukens et al., Chemical Science, 2023; and Itoh et al., Journal of Luminescence, 2009).", "r²SCAN+U can choose the wrong magnetic order, or give one to a crystal that really has none."], "caution": "Some of these results are doubtful; see the notes after them.", "structure": {"cell": {"a": 11.276}, "sites": [["Cs", "8c", 0.25, 0.25, 0.25], ["Li", "4a", 0, 0, 0], ["Ce", "4b", 0.5, 0.5, 0.5], ["Br", "24e", 0.2433, 0, 0]], "relaxed_in": "r²SCAN+U (U = 1 eV on Ce)", "starting_structure": "a calculated one from the Materials Project"}, "values": {"refractive_index_at_long_wavelengths": 1.67, "electronic_permittivity": 2.78, "refractive_index_at_589_nm": 1.69, "abbe_number": 51, "onset_of_direct_absorption_at_1_per_μm_eV": 6.1, "onset_above_band_gap_eV": 1.3, "onset_of_direct_absorption_at_10_per_μm_eV": 7.09, "direct_absorption_at_589_nm_per_μm": 0, "efficiency_of_an_ideal_solar_cell_0.5_μm_thick_by_direct_absorption_percent": 0.0}, "ground_state": {"method": "r²SCAN+U", "program": "dft", "energy_above_hull_meV_per_atom": 1, "magnetic_order": "ferromagnetic", "kind_of_order_is_decided_in_this_method": false}, "notes_on_the_results": {"notes": ["Every transition is moved up by 2.68 eV, which makes the least direct gap 4.80 eV, as in HSE06. That is also its band gap.", "The transition across r²SCAN+U's least direct gap, at L, is forbidden or nearly so: its Kane energy 2|p|²/m is under 0.01 eV. No transition at that point up to 3.0 eV higher has a mean Kane energy of 1 eV.", "Direct absorption that is under 1 per μm, but can still matter in a thick piece, begins at the least direct gap of 4.80 eV.", "Up to 12 eV, the mean ε₂, smoothed by 0.1 eV, has peaks of 3.9 at 8.2 eV and 5.6 at 10.4 eV.", "The shift exceeds the gap that it corrects, so the strength of the absorption near the edge is uncertain. Where that absorption is strong, the index is uncertain too, even at long wavelengths. In a magnet one shift for all transitions is crude, and those within an ion's own shell, which colour many such crystals, are missing. r²SCAN+U misplaces the f levels of Ce, so the transitions from or to them are unreliable.", "The remaining notes are on the crystal's structure and ground state.", "The magnetic order is undecided, since the lowest states are too close to rank with confidence. The spins lie 8.0 Å or more apart and hardly couple, so they would be paramagnetic at all but the lowest temperatures."]}, "run_times": {"this_property": ["HSE06 single point with band energies (10 atoms, 3×3×3 k-mesh, bands at 3 k-points, spin-polarised): 89 s on 16 vCPUs (Intel Xeon).", "r²SCAN+U single point with independent-particle optics, 2 runs (10 atoms, 128 k-points, spin-polarised): 72 s (1 k-point for the optics, 33 empty bands) and 12 min (74 empty bands, k·p interpolation between the k-points) on 4 vCPUs (Intel Xeon).", "Together these used 75 vCPU-minutes."]}}